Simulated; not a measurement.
{"material": "amorphous SiO₂/largely crystalline HfO₂ with an oxide layer of 50% Ce and 50% Sr", "family": "dipole layers between amorphous silica and largely crystalline hafnia", "design": {"dopant": "Sr", "codopant": "Ce", "share": 50}, "added_cations_1e14_per_cm2": {"Ce": 3.63, "Sr": 3.63}, "method": "Learned potentials made this structure. NEP89 quenched the two films, and PET-MAD relaxed them, and then, with every mass set to 25 u, melted the middle of the stack at 5000 K, held it at 3200 K for 4.5 ps, cooled it to 1400 K in 9 ps and then to 100 K, and relaxed it. r²SCAN at 500 eV (PAW, Γ point, dipole correction) then relaxed it for up to 12 steps, towards 0.12 eV/Å. Atoms tagged 0 stayed where the potentials put them, and those tagged 2 moved as one body. The undoped stacks' and crystalline oxides' values were calculated beforehand in the DFT code, with the same PAW files. A threshold shift is the vacuum step of a blank, which is the same stack with a layer of HfO₂, less this stack's.", "check_against_measurements": "This method missed its check: for six elements, differences between mean shifts were 0.32 V off, where 0.25 was allowed and predicting no change gives 0.44. That supports a large change's direction, and not its size. The other quantities are unchecked. No measured shift was compared for Ce. Measured with Sr alone, in other stacks: the most negative of five caps of unknown dose (Kirsch et al., Applied Physics Letters, 2008), whose shifts were 0.25 to 0.6 V in size (Sivasubramani et al., VLSI Symposium 2007).", "limits": "There is no silicon channel, gate metal or fixed charge, and the layer was put at the interface by hand. The potentials have no explicit long-range electrostatics. PET-MAD's energies favour large dipoles more than r²SCAN's do, so it probably exaggerates differences between layers. The slab's free faces can set its gap. The melt's height is fixed by an assumed volume for each oxide, which the added thickness mostly repeats.", "note": "This is one small glass. Its step scatters from glass to glass by 0.6 to 1.2 V, depending on the layer, so only the mean of many is a prediction. A state's shares are as the DFT code divides it among the atoms, and another division would give other shares.", "zero_of_the_shifts": "The blank only adds HfO₂ to HfO₂, which should shift nothing, yet its vacuum step lies 0.26 ± 0.05 V from that of the stack with no layer, for an unknown cause. So the zero of these shifts is unsure by about that much, and those from the blank were mostly more negative than the measured ones.", "threshold_shift_of_all_cells_V": {"mean": -0.709, "standard_error": 0.071, "cells": 123, "mean_from_the_stack_with_no_layer": -0.44}, "r2SCAN": {"vacuum_step_hafnia_less_silica_eV": -0.952, "slab_gap_eV": 1.876, "highest_filled_state_shares": {"Si": 0.0, "O": 0.93, "Hf": 0.04, "Sr": 0.01, "Ce": 0.02}, "lowest_empty_state_shares": {"Si": 0.0, "O": 0.03, "Hf": 0.0, "Sr": 0.0, "Ce": 0.96}, "threshold_shift_V": -0.588, "largest_force_left_eV_per_angstrom": 0.047, "dopants": {"Ce": {"effective_coordination_number": 5.21, "oxygen_bond_angstrom": 2.253, "share_of_its_oxygens_on_Si": 0.22, "share_of_its_oxygens_on_Hf": 0.78}, "Sr": {"effective_coordination_number": 5.26, "oxygen_bond_angstrom": 2.529, "share_of_its_oxygens_on_Si": 0.38, "share_of_its_oxygens_on_Hf": 0.62}}, "Si_O_Si_bridges": 46, "oxygens_on_one_Si": 5, "O_O_bonds": 0}, "structure_from_the_learned_potentials": {"cell_angstrom": [10.5, 10.5, 30.0], "elements": "Si O Si O O O O Si Si Si O Si Si O O O O O Si O O O Si Si O O Si O O Si Si O Si O O O O O Si O O Si O O O O O Si Si O O O O Si Si O O O O O O Si Si O O O O Si O Si O O O Hf Hf O Hf Hf O Hf Hf O O O O O O O O O Hf Hf Hf O O O O O O O Hf Hf Hf Hf O O O O Hf O O O Hf O O Hf O O O O O Hf O O O O O Hf O O O O Hf O Hf Hf Hf Hf O O O O O Hf Sr Ce O O O O O O Ce Sr O O O O Ce Sr O Ce O Sr", "tags": "11111001000011011001110101010110000100111000010100101100000111001011101122211121121121111122211112121112121211111212221211212212111211111211122111111111111111111111", "positions_angstrom": [[6.329, 6.977, 9.77], [3.11, 0.924, 12.283], [1.757, 4.26, 10.758], [5.099, 2.568, 12.785], [7.123, 0.407, 9.825], [4.228, 0.771, 6.177], [3.615, 0.023, 8.532], [9.939, 5.776, 10.057], [8.544, 1.323, 6.293], [1.654, 8.799, 6.797], [7.317, 7.693, 6.274], [6.32, 3.353, 6.329], [7.845, 5.978, 11.953], [7.004, 3.017, 10.306], [10.498, 6.438, 8.718], [1.884, 9.73, 19.294], [6.532, 5.976, 11.038], [3.289, 8.769, 6.628], [4.272, 9.977, 7.146], [6.645, 8.442, 10.383], [0.432, 0.616, 12.381], [8.648, 1.509, 13.135], [1.027, 1.058, 6.008], [5.706, 2.918, 9.372], [3.034, 5.487, 8.194], [4.672, 1.965, 10.209], [7.544, 6.204, 6.917], [9.018, 6.745, 11.015], [8.376, 9.32, 8.157], [4.674, 1.436, 11.795], [8.427, 3.496, 10.79], [3.107, 3.1, 7.303], [0.102, 6.146, 7.138], [7.594, 2.522, 5.744], [7.888, 10.376, 5.877], [9.408, 2.267, 10.978], [9.104, 5.886, 6.61], [1.35, 9.315, 8.339], [1.698, 1.386, 11.619], [9.65, 0.012, 10.217], [0.633, 5.378, 11.069], [2.081, 4.222, 7.838], [1.308, 1.248, 7.614], [0.946, 4.78, 6.831], [2.177, 1.953, 5.23], [1.648, 3.004, 11.763], [8.712, 1.345, 7.937], [6.813, 9.907, 11.073], [7.343, 9.203, 6.877], [6.665, 4.953, 6.336], [8.305, 4.42, 12.156], [1.139, 9.95, 5.75], [6.597, 1.262, 14.937], [3.995, 5.508, 9.479], [8.544, 0.18, 9.061], [5.803, 9.532, 7.269], [6.145, 2.661, 7.807], [0.892, 7.412, 6.489], [7.179, 6.339, 8.496], [9.064, 4.483, 9.666], [1.475, 3.711, 9.255], [9.304, 0.803, 11.758], [2.012, 0.276, 8.725], [4.918, 3.121, 5.492], [3.906, 8.876, 16.113], [10.025, 1.533, 5.648], [1.71, 0.906, 10.121], [8.124, 1.67, 14.629], [5.108, 4.4, 9.27], [3.613, 2.255, 6.003], [4.73, 6.946, 9.488], [9.206, 0.924, 15.639], [2.053, 9.577, 22.921], [9.059, 7.906, 24.051], [0.32, 5.469, 22.443], [0.298, 6.351, 20.519], [9.059, 2.572, 21.823], [7.244, 0.265, 19.661], [9.068, 4.48, 22.948], [2.107, 6.782, 14.511], [1.847, 7.999, 20.504], [7.31, 6.661, 24.179], [8.343, 3.23, 15.143], [7.189, 1.014, 21.679], [5.557, 1.514, 23.626], [2.3, 1.782, 19.773], [4.08, 6.087, 14.812], [3.362, 0.324, 17.757], [8.931, 1.499, 20.049], [8.936, 3.962, 18.066], [3.8, 0.178, 23.458], [7.301, 0.178, 23.47], [5.556, 7.914, 24.045], [5.494, 1.469, 19.889], [3.887, 3.698, 21.062], [4.163, 2.16, 16.293], [9.127, 9.675, 18.917], [3.812, 9.1, 24.761], [8.898, 6.962, 18.362], [9.06, 1.51, 23.641], [2.289, 8.782, 17.376], [2.468, 2.193, 17.508], [0.172, 0.429, 19.68], [3.82, 5.472, 22.441], [9.329, 7.871, 15.28], [2.058, 1.514, 23.623], [7.263, 0.646, 17.68], [2.048, 7.007, 22.244], [7.522, 5.277, 18.369], [3.774, 1.132, 21.7], [5.963, 4.045, 18.721], [3.926, 6.23, 20.564], [2.066, 2.569, 21.741], [5.57, 4.486, 22.938], [7.268, 8.828, 20.534], [0.299, 0.176, 23.468], [5.55, 7.006, 22.239], [3.809, 6.659, 24.182], [0.008, 4.556, 16.086], [0.305, 9.096, 24.77], [2.275, 7.276, 18.734], [3.811, 0.202, 19.805], [7.299, 9.099, 24.77], [1.302, 2.269, 15.91], [2.069, 4.484, 22.94], [0.31, 6.655, 24.188], [7.326, 3.544, 21.401], [7.324, 5.47, 22.441], [0.311, 3.575, 21.334], [3.795, 8.865, 20.779], [0.722, 9.682, 16.638], [5.558, 9.579, 22.909], [4.278, 4.838, 19.161], [0.088, 8.955, 20.781], [9.885, 2.701, 16.649], [5.479, 7.792, 20.199], [5.607, 2.506, 21.771], [2.056, 7.909, 24.05], [0.37, 6.054, 13.786], [5.422, 9.562, 18.964], [0.445, 1.077, 21.627], [9.062, 7.003, 22.243], [9.053, 9.573, 22.924], [9.021, 7.751, 20.236], [1.87, 0.235, 14.592], [5.429, 7.201, 16.085], [3.151, 5.096, 10.818], [7.796, 6.673, 13.372], [6.699, 8.866, 16.171], [5.511, 0.004, 11.814], [7.087, 5.682, 16.38], [1.798, 8.482, 13.707], [8.979, 9.262, 16.712], [5.411, 3.584, 14.799], [8.172, 9.941, 12.02], [5.312, 6.634, 18.429], [2.784, 4.114, 18.102], [7.325, 6.153, 20.389], [9.127, 5.592, 14.959], [0.653, 5.558, 18.199], [1.645, 7.11, 16.332], [5.461, 0.321, 16.646], [0.363, 1.732, 18.14], [10.025, 8.245, 12.82]]}, "structure_after_r2SCAN": {"cell_angstrom": [10.5, 10.5, 30.0], "elements": "Si O Si O O O O Si Si Si O Si Si O O O O O Si O O O Si Si O O Si O O Si Si O Si O O O O O Si O O Si O O O O O Si Si O O O O Si Si O O O O O O Si Si O O O O Si O Si O O O Hf Hf O Hf Hf O Hf Hf O O O O O O O O O Hf Hf Hf O O O O O O O Hf Hf Hf Hf O O O O Hf O O O Hf O O Hf O O O O O Hf O O O O O Hf O O O O Hf O Hf Hf Hf Hf O O O O O Hf Sr Ce O O O O O O Ce Sr O O O O Ce Sr O Ce O Sr", "tags": "11111001000011011001110101010110000100111000010100101100000111001011101122211121121121111122211112121112121211111212221211212212111211111211122111111111111111111111", "positions_angstrom": [[6.375, 6.963, 9.814], [3.181, 0.92, 12.296], [1.783, 4.233, 10.766], [5.223, 2.476, 12.861], [7.14, 0.412, 9.84], [4.228, 0.771, 6.177], [3.615, 0.023, 8.532], [9.977, 5.762, 10.066], [8.544, 1.323, 6.293], [1.654, 8.799, 6.797], [7.317, 7.693, 6.274], [6.32, 3.353, 6.329], [7.967, 5.978, 12.023], [7.032, 3.032, 10.302], [10.498, 6.438, 8.718], [2.384, 9.725, 19.471], [6.628, 6.025, 11.129], [3.289, 8.769, 6.628], [4.272, 9.977, 7.146], [6.701, 8.442, 10.38], [0.529, 0.53, 12.339], [8.906, 1.425, 13.235], [1.027, 1.058, 6.008], [5.73, 2.916, 9.382], [3.034, 5.487, 8.194], [4.717, 1.965, 10.252], [7.544, 6.204, 6.917], [9.101, 6.746, 11.044], [8.376, 9.32, 8.157], [4.743, 1.402, 11.828], [8.458, 3.482, 10.798], [3.107, 3.1, 7.303], [0.102, 6.146, 7.138], [7.594, 2.522, 5.744], [7.888, 10.376, 5.877], [9.404, 2.234, 11.015], [9.104, 5.886, 6.61], [1.35, 9.315, 8.339], [1.777, 1.356, 11.626], [9.68, 0.006, 10.189], [0.666, 5.354, 11.082], [2.081, 4.222, 7.838], [1.308, 1.248, 7.614], [0.946, 4.78, 6.831], [2.177, 1.953, 5.23], [1.68, 2.976, 11.776], [8.712, 1.345, 7.937], [6.868, 9.896, 11.084], [7.343, 9.203, 6.877], [6.665, 4.953, 6.336], [8.357, 4.396, 12.164], [1.139, 9.95, 5.75], [7.03, 1.332, 15.136], [4.011, 5.498, 9.478], [8.544, 0.18, 9.061], [5.803, 9.532, 7.269], [6.145, 2.661, 7.807], [0.892, 7.412, 6.489], [7.179, 6.339, 8.496], [9.105, 4.467, 9.675], [1.491, 3.703, 9.257], [9.386, 0.757, 11.762], [2.012, 0.276, 8.725], [4.918, 3.121, 5.492], [4.389, 8.844, 16.323], [10.025, 1.533, 5.648], [1.758, 0.923, 10.118], [8.559, 1.681, 14.76], [5.129, 4.396, 9.269], [3.613, 2.255, 6.003], [4.769, 6.919, 9.555], [9.706, 0.925, 15.702], [2.573, 9.551, 23.071], [9.579, 7.88, 24.202], [0.84, 5.443, 22.593], [0.82, 6.333, 20.653], [9.577, 2.551, 21.991], [7.752, 0.245, 19.826], [9.588, 4.454, 23.099], [2.461, 6.872, 14.635], [2.346, 7.974, 20.654], [7.829, 6.635, 24.329], [8.849, 3.236, 15.236], [7.706, 0.996, 21.833], [6.077, 1.488, 23.776], [2.803, 1.785, 19.91], [4.448, 6.158, 14.957], [3.82, 0.322, 17.903], [9.438, 1.486, 20.208], [9.383, 3.983, 18.18], [4.32, 0.152, 23.608], [7.821, 0.152, 23.62], [6.076, 7.888, 24.195], [6.006, 1.445, 20.038], [4.404, 3.682, 21.206], [4.689, 2.212, 16.544], [9.617, 9.65, 19.092], [4.331, 9.074, 24.912], [9.38, 6.977, 18.484], [9.579, 1.484, 23.792], [2.732, 8.821, 17.527], [2.942, 2.203, 17.68], [0.665, 0.431, 19.815], [4.34, 5.446, 22.592], [9.691, 7.91, 15.361], [2.578, 1.488, 23.774], [7.791, 0.613, 17.831], [2.568, 6.981, 22.395], [7.971, 5.3, 18.516], [4.281, 1.113, 21.849], [6.454, 4.036, 18.895], [4.426, 6.225, 20.715], [2.578, 2.543, 21.904], [6.09, 4.46, 23.089], [7.766, 8.808, 20.694], [0.818, 0.15, 23.619], [6.07, 6.98, 22.389], [4.329, 6.633, 24.332], [0.435, 4.604, 16.204], [0.825, 9.07, 24.92], [2.794, 7.294, 18.854], [4.311, 0.185, 19.965], [7.819, 9.073, 24.92], [1.776, 2.332, 16.069], [2.588, 4.458, 23.09], [0.83, 6.629, 24.338], [7.844, 3.52, 21.567], [7.844, 5.444, 22.591], [0.827, 3.556, 21.496], [4.294, 8.858, 20.947], [1.114, 9.713, 16.852], [6.078, 9.553, 23.06], [4.764, 4.806, 19.338], [0.587, 8.932, 20.941], [10.341, 2.748, 16.79], [5.967, 7.788, 20.357], [6.129, 2.48, 21.929], [2.575, 7.883, 24.2], [0.762, 6.102, 13.89], [5.911, 9.551, 19.121], [0.966, 1.054, 21.771], [9.582, 6.977, 22.394], [9.573, 9.547, 23.074], [9.522, 7.733, 20.391], [1.746, 0.319, 14.698], [5.852, 7.205, 16.227], [3.179, 5.062, 10.818], [8.074, 6.631, 13.464], [7.143, 8.887, 16.348], [5.557, -0.041, 11.831], [7.542, 5.7, 16.504], [2.075, 8.566, 13.848], [9.377, 9.254, 16.899], [5.73, 3.536, 14.817], [8.227, 9.955, 12.024], [5.853, 6.613, 18.593], [3.259, 4.129, 18.268], [7.868, 6.126, 20.538], [9.514, 5.63, 15.095], [1.145, 5.591, 18.313], [2.014, 7.181, 16.458], [5.912, 0.342, 16.824], [0.827, 1.757, 18.282], [10.281, 8.199, 12.878]]}, "run_times": ["melt and quench of 2 cells with the learned potential PET-MAD, 64 runs (164 atoms): 2,319 to 6,924 s each on 4 vCPUs (AMD EPYC, Intel Xeon).", "r²SCAN relaxation, 128 runs (164 atoms): 512 to 8,379 s each on 16 vCPUs (AMD EPYC, Intel Xeon).", "HSE06 single point, 4 runs (164 atoms): 915 to 1,430 s each on 16 vCPUs (Intel Xeon)."]}